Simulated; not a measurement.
{"title": "Ligand's substitution by a radical, on hydroxylated monoclinic ZrO₂(-111), with 4.5 bridging OH per nm²: first Zr(NMe₂)₄ binds at O–H and loses NMe₂ as HNMe₂; and in this step the radical OH replaces the grafted group's NMe₂, which leaves as a radical", "sort": "ligand's substitution by a radical", "process": "Steps of this sort occur in a plasma's half-cycle of atomic layer deposition. These molecules and this surface are one of many combinations that were calculated for comparison, and need not be a working process.", "equation": "O–Zr(NMe₂)₃* + OH → O–Zr(NMe₂)₂(OH)* + NMe₂", "notation": "A star marks what is bound to the surface. The atoms before a grafted atom count the surface's hydrogens that its ligands have taken, and it may be bonded to more. NMe₂ is dimethylamido.", "surface": "hydroxylated monoclinic ZrO₂(-111), with 4.5 bridging OH per nm², carrying the product of O–H* + Zr(NMe₂)₄ → O–Zr(NMe₂)₃* + HNMe₂. Its Zr atom is bonded to two O of the face's own", "molecules": ["Zr(NMe₂)₄, tetrakis(dimethylamido)zirconium (TDMAZ)", "OH, hydroxyl radical"], "series": [{"series": "on several surfaces: first Zr(NMe₂)₄ binds at X–H and loses NMe₂ as HNMe₂; and in this step the radical OH replaces the grafted group's NMe₂, which leaves as a radical", "what_changes": "the surface", "here": "hydroxylated monoclinic ZrO₂(-111), with 4.5 bridging OH per nm²"}, {"series": "on hydroxylated monoclinic ZrO₂(-111), with 4.5 bridging OH per nm²: first ZrL₄ binds at O–H and loses L as HL; and in this step the radical OH replaces the grafted group's L, which leaves as a radical", "what_changes": "the ligand L", "here": "NMe₂"}, {"series": "on hydroxylated monoclinic ZrO₂(-111), with 4.5 bridging OH per nm²: first a precursor of Zr binds at O–H and loses NMe₂ as HNMe₂; and in this step the radical OH replaces the grafted group's NMe₂, which leaves as a radical", "what_changes": "the rest of the precursor", "here": "Zr(NMe₂)₄"}, {"series": "on hydroxylated monoclinic ZrO₂(-111), with 4.5 bridging OH per nm²: first Zr(NMe₂)₄ binds at O–H and loses NMe₂ as HNMe₂; and in this step the radical R replaces the grafted group's NMe₂, which leaves as a radical", "what_changes": "the radical R", "here": "OH"}], "method": {"slab": "The slab was cut from the bulk crystal, with 3 trilayers, of which the lowest is held. Water was split on it, at places that were sought with the learned potential PET-MAD and ranked in r²SCAN+rVV10. Its back has the same ending, which is held too. The cell has r²SCAN+rVV10's own lattice constants. Every OH bridges two Zr, whereas half of those on the like face of HfO₂ are terminal, so the two differ in their sites as well as their cation. For this record DFT relaxed all but the 45 held atoms of the slab's 153 (Zr₃₇C₆H₂₉N₃O₇₈), in a periodic cell of 11.97 by 12.18 Å at 114° (1.33 nm²) that is 27.5 Å high.", "dft": "Plane-wave PAW DFT in our DFT code, with a cutoff of 540 eV (around which the plane waves fade out), the Γ point alone, Gaussian smearing of 0.01 eV and a dipole correction. Each gas is one molecule in a box, at the same cutoff. Structures were converged on r²SCAN+rVV10's own forces, to 0.03 eV/Å unless a doubt says otherwise, by our optimiser, in which a learned potential only chooses the next point. Each energy is then a single point with a search for lower electronic states, magnetic ones included. The values in HSE06-D3(BJ), rev-vdW-DF2, RPBE and ωB97M-V are such single points on r²SCAN+rVV10's structures, and not those methods' own minima or saddles. RPBE has no dispersion term, so can put a state that dispersion binds, as it does a large adsorbed molecule, far too high.", "search": "Paths were searched with the potential PET-MAD (PET-MAD-S 1.6, learned from r²SCAN without spin), with D3(BJ) added. From 3 choices of reacting atoms it relaxed 160 poses with the bonds half made, tried to climb from 32 of them to saddles, and drove the bonds from 52 other starts, and found 0 paths. A path, or another reaction altogether, may exist.", "zero_point_terms": "They are harmonic, from the vibrations of 13 atoms at and around the reacting bonds, with all the others held. Each is for r²SCAN+rVV10's own states, and needn't suit a method whose value is between others.", "warnings": "The optimiser's points go through the program's interface for dynamics, which can warn of a trajectory's energy whenever the search jumps to an unrelated structure. A real change of electronic state at a given structure shows against its single point, and is then listed as a doubt."}, "known_errors": ["This sort of step hasn't been checked against measurements. Where 17 of our saddles' energies from the gas were set against experiments, mostly for small molecules on silicon and metals, r²SCAN+rVV10 was off by 0.38 eV on average (70% of their mean size), and too low in 16. On the same structures the error was 0.30 eV (55%) in rev-vdW-DF2, 0.28 eV (51%) in RPBE.", "In 97 random steps of this kind, searched with one potential, a second search with twice the tries found a path more than 0.1 eV lower, or one with no barrier, in 16, where barriers averaged 0.9 eV. Three slower ones hadn't ended, and neither search can find a mechanism that wasn't among its routes.", "On our structures, mostly of non-metals, VASP's single points repeated 133 of r²SCAN+rVV10's barriers to 0.008 eV on average (1% of their mean size), and 159 reaction energies to 0.012 eV (1%). A finer k-mesh moved such values by under 0.01 eV on average (under 1%), and by 0.17 eV at most.", "Energies are electronic ones, extrapolated to no smearing, with no zero-point, thermal or entropy terms and no spin–orbit coupling. They hold for this slab and coverage, and the slab's size wasn't varied for this case."], "reacting_bonds": {"where_the_product's_search_began": "at the grafted Zr", "bonds_to_form": ["Zr126–O154"], "bonds_to_break": ["Zr126–N137"]}, "outcome": "No path for this step was found, so the barrier is unknown. One search ended thus: “The search with the potential found no path.” The product is the lowest that a separate search with the potential found, relaxed by DFT.", "values": [{"quantity": "barrier", "definition": "No path was found.", "eV": null}, {"quantity": "reaction energy", "definition": "The energy of the products apart less that of the reactants apart. It's negative where the step releases energy.", "eV": {"r²SCAN+rVV10": -1.92, "HSE06-D3(BJ)": -1.76, "rev-vdW-DF2": -1.96, "RPBE": -2.52, "ωB97M-V": -1.8}, "agreement": "The slab's 4 methods with dispersion agree on the sign, and span 0.20 eV, or 10% of r²SCAN+rVV10's value. RPBE, without dispersion, has the same sign as r²SCAN+rVV10.", "zero_point_term_to_add_eV": {"r²SCAN+rVV10": 0.0}}], "states": {"about": "All of these are r²SCAN+rVV10's, unless a key names another method. An atom's number is its place in the cell, and a bonded neighbour is any atom within about 1.3 times the sum of the covalent radii, which at a saddle can be a mere contact. Stiff vibrations are the harmonic ones above 1300 cm⁻¹, of the atoms around the reacting bonds alone. Atoms' moments are Hirshfeld's. A slab's gap and edges are those of the whole thin slab at its k-points, surface states and underside included, so they aren't the material's own. Where a molecule has no bound empty level, its LUMO is a state of its box. The dipole is the whole cell's, and is positive where its positive end is on top.", "in_order": [{"state": "the surface before the step", "is": "a minimum", "lengths_Å": {"Zr126–N137": 2.21}, "bonded_neighbours_Å": {"Zr126": "O119 1.91, O107 2.20, N128 2.09, N146 2.19, N137 2.21, C147 2.86, C136 2.89", "N137": "C138 1.47, C136 1.48, Zr126 2.21, Zr103 2.43"}, "bader_charges_e": {"Zr126": 2.45, "N137": -1.26}, "gap_eV": {"r²SCAN+rVV10": 3.15, "HSE06-D3(BJ)": 4.14}, "band_edges_from_the_vacuum_eV": {"r²SCAN+rVV10": {"highest_filled": -4.98, "lowest_empty": -1.83}, "HSE06-D3(BJ)": {"highest_filled": -5.58, "lowest_empty": -1.44}}, "dipole_e_Å": 0.21}, {"state": "the arriving gas", "is": "a molecule of HO", "stiff_vibrations_per_cm": [3717], "bonded_neighbours_Å": {"O154": "H155 0.97"}, "bader_charges_e": {"O154": -0.56}, "moments_muB": {"molecule": 1.0, "O154": 0.96}, "homo_lumo_gap_eV": {"r²SCAN+rVV10": 2.34, "HSE06-D3(BJ)": 4.1}}, {"state": "the surface after the step", "is": "a minimum", "lengths_Å": {"Zr126–O154": 2.12}, "stiff_vibrations_per_cm": [3823], "bonded_neighbours_Å": {"Zr126": "O119 1.90, O154 2.12, O107 2.20, N128 2.07, N146 2.19, C147 2.88", "O154": "H155 0.96, Zr126 2.12, Zr103 2.22"}, "bader_charges_e": {"Zr126": 2.5, "O154": -1.29}, "gap_eV": {"r²SCAN+rVV10": 3.22, "HSE06-D3(BJ)": 4.22}, "band_edges_from_the_vacuum_eV": {"r²SCAN+rVV10": {"highest_filled": -5.06, "lowest_empty": -1.84}, "HSE06-D3(BJ)": {"highest_filled": -5.67, "lowest_empty": -1.45}}, "dipole_e_Å": 0.18, "other_bonds_since_the_reactants": "Zr103–O154 formed"}, {"state": "the leaving gas", "is": "a molecule of C₂H₆N", "bonded_neighbours_Å": {"N137": "C136 1.43, C138 1.43"}, "bader_charges_e": {"N137": -0.78}, "moments_muB": {"molecule": 1.0, "N137": 0.74}, "homo_lumo_gap_eV": {"r²SCAN+rVV10": 3.26, "HSE06-D3(BJ)": 4.39}}]}, "structures": {"about": "Positions in Å of the reacting groups and the atoms that hold them, with the vacuum along +z. The slab is periodic in its plane, so two bonded atoms may be printed a cell apart. The minima and saddles are r²SCAN+rVV10's.", "the surface before the step": "Zr103 10.73 3.64 14.81; O107 9.83 1.66 15.10; O119 7.53 1.56 16.40; Zr126 9.26 1.56 17.23; N128 8.99 1.40 19.29; C136 9.01 4.42 17.57; N137 10.15 3.58 17.16; C138 11.27 3.89 18.06; H139 8.13 4.24 16.95; H140 9.25 5.49 17.48; H141 8.74 4.21 18.62; H142 12.03 3.10 18.04; H143 11.75 4.84 17.80; H144 10.92 3.98 19.10; N146 10.26 -0.37 16.97; C147 11.58 -0.08 17.52", "the surface after the step": "Zr103 10.75 3.65 14.76; O107 9.82 1.65 15.05; O119 7.54 1.56 16.41; Zr126 9.27 1.64 17.18; N128 9.07 1.73 19.25; N146 10.22 -0.32 16.98; C147 11.55 -0.09 17.55; O154 10.18 3.53 16.90; H155 9.80 4.35 17.20"}, "run_times": ["search for the lowest product with the learned potential PET-MAD and D3(BJ), 2 runs (155 to 163 atoms): 463 to 948 s each on 16 vCPUs (AMD EPYC).", "first guesses at the step's saddles with the learned potential PET-MAD and D3(BJ) (163 atoms): 790 s on 16 vCPUs (AMD EPYC).", "relaxations with a learned potential, and not DFT (153 atoms): 68 s on one shared H100.", "checks of the proposed structures with the learned potential PET-MAD and D3(BJ) (163 atoms): 56 s on 8 vCPUs (AMD EPYC).", "r²SCAN+rVV10 relaxation in our DFT code, with the learned potential PET-MAD choosing the steps, 6 runs (126 to 153 atoms): 38 to 228 s each on 16 vCPUs (AMD EPYC, Intel Xeon).", "r²SCAN+rVV10 single point in our DFT code, with a search for lower electronic states, 6 runs (126 to 153 atoms): 76 to 212 s each on 16 vCPUs (AMD EPYC, AMD EPYC 9755, Intel Xeon).", "r²SCAN+rVV10 relaxation of a molecule in our DFT code, with the learned potential PET-MAD choosing the steps (37 atoms): 56 s on 16 vCPUs (AMD EPYC).", "r²SCAN+rVV10 single point of a molecule in our DFT code, with a search for lower electronic states (37 atoms): 48 s on 16 vCPUs (AMD EPYC).", "search for the step's paths with the learned potential PET-MAD and D3(BJ) (155 atoms): 13,973 s on 16 vCPUs (AMD EPYC).", "r²SCAN+rVV10 relaxation of a molecule in our DFT code, with the learned potential PET-MAD choosing the steps, 2 runs (2 to 9 atoms): 30 to 123 s each on 8 vCPUs (AMD EPYC, Intel Xeon).", "r²SCAN+rVV10 single point of a molecule in our DFT code, with a search for lower electronic states, 2 runs (2 to 9 atoms): 20 to 49 s each on 8 vCPUs (AMD EPYC, Intel Xeon).", "rev-vdW-DF2 single point of a molecule in our DFT code, with a search for lower electronic states, 2 runs (2 to 9 atoms): 20 to 25 s each on 8 vCPUs (AMD EPYC, AMD EPYC 9755).", "RPBE single point of a molecule in our DFT code, with a search for lower electronic states, 2 runs (2 to 9 atoms): 9 to 36 s each on 8 vCPUs (AMD EPYC, Intel Xeon).", "HSE06-D3(BJ) single point of a molecule in our DFT code, with a search for lower electronic states, 2 runs (2 to 9 atoms): 11 to 31 s each on 8 vCPUs (AMD EPYC, Intel Xeon).", "ωB97M-V single point of a molecule in our DFT code, with a search for lower electronic states, 2 runs (2 to 9 atoms): 33 to 64 s each on 8 vCPUs (AMD EPYC, AMD EPYC 9755).", "rev-vdW-DF2 single point in our DFT code, with a search for lower electronic states, 2 runs (146 to 153 atoms): 51 to 155 s each on 16 vCPUs (AMD EPYC, Intel Xeon).", "RPBE single point in our DFT code, with a search for lower electronic states, 2 runs (146 to 153 atoms): 45 to 51 s each on 16 vCPUs (AMD EPYC).", "HSE06-D3(BJ) single point in our DFT code, with a search for lower electronic states (153 atoms): 19 s on one H200.", "ωB97M-V single point in our DFT code, with a search for lower electronic states (153 atoms): 45 s on one H200.", "HSE06-D3(BJ) single point in our DFT code, with a search for lower electronic states (146 atoms): 21 s on one H100.", "ωB97M-V single point in our DFT code, with a search for lower electronic states (146 atoms): 43 s on one H100.", "r²SCAN+rVV10 force constants by finite differences in our DFT code, 2 runs (146 to 153 atoms): 396 to 1,385 s each on 16 vCPUs (AMD EPYC 9755, Intel Xeon).", "r²SCAN+rVV10 force constants by finite differences in our DFT code, 2 runs (2 to 9 atoms): 64 to 365 s each on 8 vCPUs (AMD EPYC, AMD EPYC 9755).", "r²SCAN+rVV10 search for saddles and their ends in our DFT code, with the learned potential PET-MAD choosing the steps (155 atoms): 18,654 s on 16 vCPUs (AMD EPYC)."]}